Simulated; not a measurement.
{"formula": "MgGa14Sn", "space_group": "Amm2", "property": "plasma frequency and Fermi velocity", "method": {"name": "r²SCAN", "program": "The DFT code and BoltzTraP2 26.3.1", "known_error": "In our tests on 28 metals, its plasma frequencies missed the measured ones by 13% in the median and were mostly too high, most of all in the magnets Fe and FeSn, at 1.7 and 2.6 times the measured."}, "notes": ["BoltzTraP2 interpolated the bands from 5723 irreducible k-points. The sums over the Fermi surface are at 300 K, without spin–orbit coupling. The plasma frequency is Drude's, unscreened. All electrons are taken to have one mean free path λ, which isn't calculated. Correlations that make electrons heavier are left out.", "The remaining notes are on the crystal's structure and ground state.", "r²SCAN puts grey tin, the reference for Sn, about 0.1 eV per atom too far below white tin, the metal (against the real difference in Mehl et al., arXiv:2010.07168). So a metal's formation energy can be about 0.1 eV too high for each Sn atom, as our fit to measured intermetallics also finds, with a wide scatter. That changes its energy above the hull only where elemental Sn is a competing phase."], "caution": "The crystal's structure or ground state is in some doubt; see the notes after the results.", "values": {"plasma_frequency_eV": 5.5, "rms_fermi_velocity_1e5_m_per_s": 8.06, "resistivity_times_mean_free_path_1e-16_ohm_m2": 14.0, "lowest_plasma_frequency_eV": 4.87, "highest_plasma_frequency_eV": 6.13, "resistivity_times_mean_free_path_along_best_axis_1e-16_ohm_m2": 11.8, "resistivity_times_mean_free_path_along_worst_axis_1e-16_ohm_m2": 17.2}, "structure": {"cell": {"a": 7.796, "b": 8.183, "c": 9.671}, "sites": [["Mg", "2a", 0, 0, 0], ["Ga", "2b", 0.5, 0, -0.049], ["Ga", "2b", 0.5, 0, 0.5819], ["Ga", "4c", 0.3089, 0, 0.1869], ["Ga", "4c", 0.2488, 0, 0.7657], ["Ga", "4d", 0, 0.2191, 0.729], ["Ga", "4e", 0.5, 0.1955, 0.3498], ["Ga", "8f", 0.2418, 0.2777, 0.0295], ["Sn", "2a", 0, 0, 0.3881]], "relaxed_in": "r²SCAN", "starting_structure": "a calculated one from the Alexandria database"}, "ground_state": {"method": "r²SCAN", "program": "dft", "energy_above_hull_meV_per_atom": 131, "magnetic_order": "none"}, "notes_on_the_results": {"notes": ["The plasma frequency is 6.13 eV along a, 5.43 along b and 4.87 along c, with a root mean square of 5.50. On their own k-mesh, these sums have 0.34 states per eV and atom at the Fermi level.", "The resistivity times λ is 11.8 × 10⁻¹⁶ Ω m² along a, 14.0 along b and 17.2 along c, with a harmonic mean of 14.0.", "The remaining notes are on the crystal's structure and ground state.", "The crystal's relaxation moved far from the starting structure.", "Started from a learned potential's guess instead, DFT relaxes the crystal into another form, with space group Amm2 and 19.26 Å³ per atom, which is 6 meV per atom lower, and which the energy above the hull doesn't count."]}, "run_times": {"this_property": ["r²SCAN single point with band energies, 15 runs (16 atoms, 144 k-points): from 15 s (bands at 48 k-points) to 2.6 min (bands at 1,431 k-points) on 16 vCPUs (AMD EPYC), summing to 19 min.", "BoltzTraP2, band interpolation and Boltzmann transport, 5 runs (16 atoms): from 5 s (9 bands, 48 irreducible k-points) to 35 s (10 bands, 2,120 irreducible k-points) on 4 vCPUs, summing to 68 s.", "BoltzTraP2, band interpolation and Boltzmann transport (16 atoms, 10 bands, 5,723 irreducible k-points): 1.7 min on 32 vCPUs (AMD EPYC).", "Together these used 5.9 vCPU-hours."]}}